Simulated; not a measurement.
{"title": "an adsorbed Pt atom taking Cl from the terrace, and leaving as PtCl, on Pt(111) with 1 Cl on the cell's terrace", "sort": "a metal adatom's uptake of a ligand, and its desorption", "process": "chemical etching, by neutral molecules or atoms in a vacuum, with no ions, light or solvent", "equation": "*Pt + *Cl → PtCl(g)", "notation": "A star marks an atom or group that is bound to the metal, and (g) one molecule in the gas. The adatom is written with every ligand that touches it, whether or not that also touches the terrace.", "surface": "Pt(111), with one Pt adatom as *Pt, and 1 further Cl on the terrace in each cell (0.9 per nm²). A learned potential relaxed 240 arrangements, and DFT 3 of the lowest that have just those ligands on the adatom, a further Cl near it and a whole terrace. The lowest that kept those ligands and the terrace in DFT is used, and another form may be lower.", "series": [{"series": "A metal's adatom takes a ligand from the terrace and desorbs (the element that it takes: Cl; the atoms of that element that it already has: 0; its other ligands, which are O atoms: 0; the atoms of that element on the cell's terrace: 1)", "what_changes": "the metal and its face", "here": "Pt on Pt(111)"}, {"series": "A metal's adatom takes a ligand from the terrace and desorbs (the metal and its face: Pt on Pt(111); the atoms of that element that it already has: 0; its other ligands, which are O atoms: 0; the atoms of that element on the cell's terrace: 1)", "what_changes": "the element that it takes", "here": "Cl"}, {"series": "A metal's adatom takes a ligand from the terrace and desorbs (the metal and its face: Pt on Pt(111); the element that it takes: Cl; its other ligands, which are O atoms: 0; the atoms of that element on the cell's terrace: 1)", "what_changes": "the atoms of that element that it already has", "here": 0}], "method": {"slab": "The slab was cut from the bulk crystal, with 4 atomic layers. The lowest 2 are held at the bulk's places. For this record DFT relaxed all but the 32 held atoms of the slab's 66 (Pt₆₅Cl), in a periodic cell of 11.10 by 11.10 Å at 120° (1.07 nm²) that is 22.5 Å high.", "dft": "Plane-wave PAW DFT, with a cutoff of 570 eV (around which the plane waves fade out), a 3×3 mesh of k-points centred on Γ, Gaussian smearing of 0.2 eV and a dipole correction. Each gas is one molecule in a box, at the same cutoff. Structures were converged on r²SCAN+rVV10's own forces, to 0.03 eV/Å unless a doubt says otherwise, by our optimiser, in which a learned potential only chooses the next point. Each energy is then a single point with a search for lower electronic states, magnetic ones included. The values in rev-vdW-DF2 and RPBE are such single points on r²SCAN+rVV10's structures, and not those methods' own minima or saddles. RPBE has no dispersion term, so can put a state that dispersion binds, as it does a large adsorbed molecule, far too high.", "search": "Paths were searched with the potential PET-MAD (PET-MAD-S 1.6, learned from r²SCAN without spin), with D3(BJ) added. From 2 choices of reacting atoms it relaxed 107 poses with the bonds half made, tried to climb from 14 of them to saddles, and drove the bonds from 10 other starts, and found 24 paths, repeats included. The choices were of these sorts: with Cl pulled along the terrace; with Cl pulled off the terrace. 6 of the lowest paths were then tried in DFT. The record gives the lowest, preferring those without side reactions. Each saddle has a negative curvature in DFT, and was followed down on both sides. A lower path, or another reaction altogether, may exist. Beside those counts, a second search from 33 new starts, with another learned potential, offered DFT two further paths. Lastly, a learned potential tried 69 hops, turns and uptakes, in search of a lower route, with any minima that the terrace's symmetry or an exchange of like atoms relates taken as one. That gave none.", "zero_point_terms": "They are harmonic, from the vibrations of 8 atoms at and around the reacting bonds, with all the others held.", "warnings": "The optimiser's points go through the program's interface for dynamics, which can warn of a trajectory's energy whenever the search jumps to an unrelated structure. A real change of electronic state at a given structure shows against its single point, and is then listed as a doubt."}, "known_errors": ["This sort of step hasn't been checked against measurements. In a related check of 14 measured bonds of H, O, Cl and I atoms to metals, r²SCAN+rVV10 overbound by a mean 12% (28% in the four with a halogen), where RPBE erred by 5%.", "In 25 such steps whose site and path were searched again, from other seeds and harder, the barrier moved by a mean 0.09 eV (16%). It fell by 0.1 to 0.2 eV in four, and rose by 0.1 to 0.5 eV in six. ", "Energies are electronic ones, extrapolated to no smearing, with no zero-point, thermal or entropy terms and no spin–orbit coupling. They hold for this slab and coverage, and the slab's size wasn't varied for this case.", "The adatom stands for one that a step edge, an ion or earlier etching has supplied, and the cost of making it isn't included. Real metals often etch through a thicker reacted layer, or as dimers and trimers, which weren't calculated."], "doubts": ["The leaving molecule has an open shell, for which semilocal DFT without spin–orbit coupling is less sure. That bears only on the energies to the gas.", "Some of these results are doubtful; see the notes after them."], "reacting_bonds": {"mechanism_searched": "The adatom binds one more Cl, which may also stay bound to the terrace. The path ends at the adsorbed PtCl, if that has a minimum, and the desorption is then given only as an energy.", "bonds_to_form": ["Pt65–Cl66"], "bonds_free_to_break_or_stay": ["Pt52–Cl66", "Pt63–Cl66", "Pt64–Cl66"]}, "outcome": "One saddle was found on the path. The step's largest rise is from the path's end to the products apart. The barrier's saddle is that of the approach across the terrace, with the new bond's atoms still 4.0 Å apart. At the path's end the new ligand is on 1 terrace atom.", "values": [{"quantity": "barrier", "definition": "The energy of the saddle less that of the surface before the step.", "eV": {"r²SCAN+rVV10": 0.22, "rev-vdW-DF2": 0.13, "RPBE": -0.01}, "agreement": "The slab's 2 methods with dispersion span 0.09 eV, or 41% of r²SCAN+rVV10's value.", "zero_point_term_to_add_eV": {"r²SCAN+rVV10": -0.01}}, {"quantity": "reverse barrier", "definition": "The energy of the saddle less that of the path's end.", "eV": {"r²SCAN+rVV10": 0.58, "rev-vdW-DF2": 0.58, "RPBE": 0.57}, "agreement": "The slab's 2 methods with dispersion span 0.00 eV, or 0% of r²SCAN+rVV10's value.", "zero_point_term_to_add_eV": {"r²SCAN+rVV10": -0.01}}, {"quantity": "largest rise", "definition": "Each method's own largest rise from one state to a later one, between the reactants and the products, among the states that it calculated. In r²SCAN+rVV10 it's from the path's end to the products apart.", "eV": {"r²SCAN+rVV10": 4.53, "rev-vdW-DF2": 4.14, "RPBE": 2.94}, "agreement": "The slab's 2 methods with dispersion span 0.39 eV, or 9% of r²SCAN+rVV10's value.", "zero_point_term_to_add_eV": {"r²SCAN+rVV10": -0.03}}, {"quantity": "reaction energy", "definition": "The energy of the products apart less that of the surface before the step. It's negative where the step releases energy. The surface after was relaxed from this path's end, and may not be in its lowest form.", "eV": {"r²SCAN+rVV10": 4.17, "rev-vdW-DF2": 3.69, "RPBE": 2.36}, "agreement": "The slab's 2 methods with dispersion agree on the sign, and span 0.48 eV, or 12% of r²SCAN+rVV10's value. RPBE, without dispersion, has the same sign as r²SCAN+rVV10.", "zero_point_term_to_add_eV": {"r²SCAN+rVV10": -0.03}}, {"quantity": "reaction energy before anything leaves", "definition": "The energy of the path's end less that of the surface before the step. The path's end may not be the adsorbed product's lowest form.", "eV": {"r²SCAN+rVV10": -0.36, "rev-vdW-DF2": -0.45, "RPBE": -0.58}, "agreement": "The slab's 2 methods with dispersion agree on the sign, and span 0.09 eV, or 25% of r²SCAN+rVV10's value. RPBE, without dispersion, has the same sign as r²SCAN+rVV10.", "zero_point_term_to_add_eV": {"r²SCAN+rVV10": 0.0}}, {"quantity": "desorption energy of what leaves", "definition": "The energy of the products apart less that of the path's end. It includes the surface's relaxation afterwards, and no barrier to it was searched for. The path's end may not be the adsorbed product's lowest form.", "eV": {"r²SCAN+rVV10": 4.53, "rev-vdW-DF2": 4.14, "RPBE": 2.94}, "agreement": "The slab's 2 methods with dispersion agree on the sign, and span 0.39 eV, or 9% of r²SCAN+rVV10's value. RPBE, without dispersion, has the same sign as r²SCAN+rVV10.", "zero_point_term_to_add_eV": {"r²SCAN+rVV10": -0.03}}, {"quantity": "reaction energy to the lowest adsorbed product found", "definition": "The energy of the lowest adsorbed product of a separate search, to which no path was calculated, less that of the surface before the step. In it the adatom is on 3 terrace atoms, and has Cl at 2.19 Å (clear of the terrace).", "eV": {"r²SCAN+rVV10": -0.5, "rev-vdW-DF2": -0.68, "RPBE": -1.12}, "agreement": "The slab's 2 methods with dispersion agree on the sign, and span 0.18 eV, or 36% of r²SCAN+rVV10's value. RPBE, without dispersion, has the same sign as r²SCAN+rVV10."}, {"quantity": "desorption energy from the lowest adsorbed product found", "definition": "The energy of the products apart less that of this adsorbed product. No barrier to it was searched for.", "eV": {"r²SCAN+rVV10": 4.67, "rev-vdW-DF2": 4.37, "RPBE": 3.48}, "agreement": "The slab's 2 methods with dispersion agree on the sign, and span 0.30 eV, or 6% of r²SCAN+rVV10's value. RPBE, without dispersion, has the same sign as r²SCAN+rVV10."}], "rate_constants": {"about": "log₁₀ of rates in s⁻¹ over one saddle at one site, by harmonic transition-state theory. Each takes its method's energies, and r²SCAN+rVV10's quantum vibrations of the atoms that the zero-point terms cover, with those under 50 cm⁻¹ raised to that. The spread is that of the methods with dispersion. It isn't the whole error, since tunnelling, other paths, anharmonic motion and the other atoms' entropy are left out. None is given where a barrier is too low for the theory, or from a molecule that the method binds by under 3kT. They haven't been checked against measurements, and aren't rates of growth or etching.", "tables": [{"of": "From the surface before the step over the saddle. The products lie above this saddle, so the whole step can be far slower.", "rates": [{"celsius": 25, "log10_per_second": {"r²SCAN+rVV10": 9.3, "rev-vdW-DF2": 10.8, "RPBE": null}, "spread_in_decades": 1.5}, {"celsius": 250, "log10_per_second": {"r²SCAN+rVV10": 10.9, "rev-vdW-DF2": 11.8, "RPBE": null}, "spread_in_decades": 0.9}, {"celsius": 600, "log10_per_second": {"r²SCAN+rVV10": 11.7, "rev-vdW-DF2": 12.3, "RPBE": null}, "spread_in_decades": 0.6}]}, {"of": "Backwards from the path's end over the saddle.", "rates": [{"celsius": 25, "log10_per_second": {"r²SCAN+rVV10": 3.2, "rev-vdW-DF2": 3.1, "RPBE": 3.3}, "spread_in_decades": 0.1}, {"celsius": 250, "log10_per_second": {"r²SCAN+rVV10": 7.4, "rev-vdW-DF2": 7.3, "RPBE": 7.4}, "spread_in_decades": 0.1}, {"celsius": 600, "log10_per_second": {"r²SCAN+rVV10": 9.6, "rev-vdW-DF2": 9.6, "RPBE": 9.6}, "spread_in_decades": 0.0}]}]}, "states": {"about": "All of these are r²SCAN+rVV10's, unless a key names another method. An atom's number is its place in the cell, and a bonded neighbour is any atom within about 1.3 times the sum of the covalent radii, which at a saddle can be a mere contact. Energies count from the surface before the step, with any arriving gas far away. An imaginary wavenumber is from DFT's curvature along a direction that the optimiser's model gave, so its size is a lower limit. Atoms' moments are Hirshfeld's. Where a molecule has no bound empty level, its LUMO is a state of its box. A d band's centre is taken from 10 eV below the Fermi level to 5 eV above. The dipole is the whole cell's, and is positive where its positive end is on top.", "in_order": [{"state": "the surface before the step", "is": "a minimum", "energy_eV": 0.0, "lengths_Å": {"Pt65–Cl66": 4.8, "Pt52–Cl66": 2.48, "Pt63–Cl66": 2.47, "Pt64–Cl66": 2.47}, "bonded_neighbours_Å": {"Pt52": "Cl66 2.48, 9 Pt at 2.66 to 2.98", "Pt63": "Cl66 2.47, 9 Pt at 2.68 to 2.98", "Pt64": "Cl66 2.47, 9 Pt at 2.68 to 2.98", "Pt65": "Pt57 2.54, Pt56 2.54, Pt53 2.54", "Cl66": "Pt63 2.47, Pt64 2.47, Pt52 2.48"}, "bader_charges_e": {"Pt52": 0.06, "Pt63": 0.05, "Pt64": 0.05, "Pt65": -0.04, "Cl66": -0.33}, "work_function_eV": 5.29, "d_band_centres_from_the_fermi_level_eV": {"Pt52": -2.68, "Pt63": -2.68, "Pt64": -2.68, "Pt65": -1.91}, "dipole_e_Å": 0.3}, {"state": "the path's start", "is": "a minimum", "energy_eV": 0.0, "lengths_Å": {"Pt65–Cl66": 4.8, "Pt52–Cl66": 2.48, "Pt63–Cl66": 2.47, "Pt64–Cl66": 2.47}}, {"state": "the saddle", "is": "a saddle", "energy_eV": 0.22, "lengths_Å": {"Pt65–Cl66": 4.0, "Pt52–Cl66": 2.32, "Pt63–Cl66": 3.11, "Pt64–Cl66": 3.11}, "angles_deg": {"Pt52–Cl66–Pt65": 64, "Pt63–Cl66–Pt65": 118, "Pt64–Cl66–Pt65": 118}, "imaginary_wavenumber_per_cm": 67, "bonded_neighbours_Å": {"Pt52": "Cl66 2.32, 9 Pt at 2.73 to 2.85", "Pt63": "9 Pt at 2.74 to 2.85", "Pt64": "9 Pt at 2.74 to 2.85", "Pt65": "Pt57 2.54, Pt53 2.54, Pt56 2.54", "Cl66": "Pt52 2.32"}, "bader_charges_e": {"Pt52": 0.13, "Pt63": 0.0, "Pt64": 0.0, "Pt65": -0.01, "Cl66": -0.39}, "work_function_eV": 5.58, "dipole_e_Å": 0.13}, {"state": "the path's end", "is": "a minimum", "energy_eV": -0.36, "lengths_Å": {"Pt65–Cl66": 2.35, "Pt52–Cl66": 2.47, "Pt63–Cl66": 4.18, "Pt64–Cl66": 4.18}, "bonded_neighbours_Å": {"Pt52": "Cl66 2.47, 9 Pt at 2.78 to 2.88", "Pt63": "9 Pt at 2.74 to 2.80", "Pt64": "9 Pt at 2.74 to 2.80", "Pt65": "Cl66 2.35, Pt53 2.53, Pt56 2.53, Pt57 2.61", "Cl66": "Pt65 2.35, Pt52 2.47"}, "bader_charges_e": {"Pt52": 0.09, "Pt63": -0.04, "Pt64": -0.04, "Pt65": 0.15, "Cl66": -0.34}, "work_function_eV": 5.66, "dipole_e_Å": 0.09}, {"state": "the surface after the step", "is": "a minimum", "bonded_neighbours_Å": {"Pt52": "9 Pt at 2.78 to 2.79", "Pt63": "9 Pt at 2.78 to 2.79", "Pt64": "9 Pt at 2.78 to 2.79"}, "bader_charges_e": {"Pt52": -0.05, "Pt63": -0.05, "Pt64": -0.05}, "work_function_eV": 5.82, "dipole_e_Å": 0.0}, {"state": "the leaving gas", "is": "a molecule of PtCl", "lengths_Å": {"Pt65–Cl66": 2.12}, "bonded_neighbours_Å": {"Pt65": "Cl66 2.12", "Cl66": "Pt65 2.12"}, "bader_charges_e": {"Pt65": 0.26, "Cl66": -0.26}, "moments_muB": {"molecule": 1.0, "Pt65": 0.77, "Cl66": 0.23}, "homo_lumo_gap_eV": {"r²SCAN+rVV10": 0.71}}]}, "structures": {"about": "Positions in Å of the reacting groups and the atoms that hold them, with the vacuum along +z. The minima and saddles are r²SCAN+rVV10's. The slab is periodic in its plane, so two bonded atoms may be printed a cell apart.", "the path's start": "Pt52 1.49 4.07 12.78; Pt53 2.67 6.52 12.83; Pt56 4.20 3.86 12.83; Pt57 5.66 6.47 12.81; Pt63 0.00 1.49 12.79; Pt64 -1.49 4.06 12.79; Pt65 4.16 5.61 14.67; Cl66 0.01 3.21 14.57", "the saddle": "Pt52 1.43 4.03 12.84; Pt53 2.68 6.51 12.81; Pt56 4.20 3.87 12.81; Pt57 5.67 6.48 12.81; Pt63 -0.01 1.57 12.77; Pt64 -1.42 4.02 12.77; Pt65 4.16 5.61 14.66; Cl66 0.71 3.62 15.00", "the path's end": "Pt52 1.35 3.98 12.91; Pt53 2.64 6.51 12.73; Pt56 4.18 3.83 12.73; Pt57 5.55 6.41 12.91; Pt63 -0.04 1.57 12.80; Pt64 -1.44 3.98 12.80; Pt65 3.87 5.44 14.65; Cl66 1.91 4.31 15.29"}, "notes_on_the_results": {"doubts": ["The program warned of the electronic state or energy of the lowest adsorbed product (unconfirmed nonmagnetic state).", "The program warned of the electronic state or energy of the surface before the step (unconfirmed nonmagnetic state).", "The program warned of the electronic state or energy of the path's start (unconfirmed nonmagnetic state).", "The program warned of the electronic state or energy of the saddle (unconfirmed nonmagnetic state).", "The program warned of the electronic state or energy of the path's end (unconfirmed nonmagnetic state).", "The program warned of the electronic state or energy of the surface after the step (unconfirmed nonmagnetic state)."]}, "run_times": ["search for an adatom's site with the learned potential PET-MAD and D3(BJ), 2 runs (66 atoms): 286 to 473 s each on 16 vCPUs (AMD EPYC).", "r²SCAN+rVV10 relaxation, with the learned potential PET-MAD choosing the steps, 8 runs (64 to 66 atoms): 135 to 483 s each on 16 vCPUs (AMD EPYC, Intel Xeon).", "r²SCAN+rVV10 single point, with a search for lower electronic states, 11 runs (64 to 66 atoms): 1,252 to 3,649 s each on 16 vCPUs (AMD EPYC, Intel Xeon).", "r²SCAN+rVV10 relaxations of a molecule in the DFT code, from several shapes and spins (2 atoms): 336 s on 8 vCPUs (AMD EPYC).", "search for the step's paths with the learned potential PET-MAD and D3(BJ) (66 atoms): 626 s on 16 vCPUs (AMD EPYC).", "starts for a second search with the learned potential PET-MAD and D3(BJ) (66 atoms): 489 s on 8 vCPUs (AMD EPYC).", "searches for saddles and their ends with a learned potential, and not DFT, 6 runs (66 atoms): 3 to 56 s each on one shared H100.", "single points on a second search's paths with the learned potential PET-MAD and D3(BJ) (66 atoms): 53 s on 4 vCPUs (AMD EPYC).", "r²SCAN+rVV10 search for saddles and their ends in the DFT code, with the learned potential PET-MAD choosing the steps (66 atoms): 5,867 s on 16 vCPUs (AMD EPYC).", "r²SCAN+rVV10 relaxation of a molecule in the DFT code, with the learned potential PET-MAD choosing the steps, 2 runs (2 atoms): 50 to 72 s each on 8 vCPUs (AMD EPYC).", "r²SCAN+rVV10 single point of a molecule in the DFT code, with a search for lower electronic states, 2 runs (2 atoms): 36 to 63 s each on 8 vCPUs (AMD EPYC).", "rev-vdW-DF2 single point of a molecule in the DFT code, with a search for lower electronic states (2 atoms): 54 s on 8 vCPUs (AMD EPYC).", "RPBE single point of a molecule in the DFT code, with a search for lower electronic states (2 atoms): 22 s on 8 vCPUs (AMD EPYC).", "rev-vdW-DF2 single point, with a search for lower electronic states, 2 runs (66 atoms): 308 to 375 s each on 16 vCPUs (AMD EPYC).", "RPBE single point, with a search for lower electronic states, 2 runs (66 atoms): 364 to 431 s each on 16 vCPUs (AMD EPYC, Intel Xeon).", "rev-vdW-DF2 single points on 3 structures in the DFT code, with a search for lower electronic states (66 atoms): 979 s on 16 vCPUs (AMD EPYC).", "RPBE single points on 3 structures in the DFT code, with a search for lower electronic states (66 atoms): 894 s on 16 vCPUs (AMD EPYC).", "r²SCAN+rVV10 force constants by finite differences in the DFT code, 4 runs (64 to 66 atoms): 1,041 to 2,736 s each on 16 vCPUs (AMD EPYC, Intel Xeon).", "r²SCAN+rVV10 force constants by finite differences in the DFT code (2 atoms): 129 s on 8 vCPUs (AMD EPYC).", "relaxations with a learned potential, and not DFT (66 atoms): 1 s on one shared H100."]}